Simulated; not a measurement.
{"formula": "GeP", "space_group": "P-3m1", "property": "orbital make-up of the electronic states", "method": {"name": "r²SCAN+rVV10, with Löwdin's projections of the states", "program": "our DFT code", "known_error": "In our tests on 61 crystals, our DFT code and VASP agreed within 0.05 eV on a centre and 1 point on a share nine times in ten, but another choice of orbitals often changes a share by 10 to 60% of itself, and typically moves a centre by 0.1 eV, or by 0.3 for an early metal's d and 0.7 for a metal's p."}, "notes": ["Our DFT code projects the states on free atoms' orbitals, made orthogonal by Löwdin's method, and our own script averages over energy, so counts and shares are approximate.", "A shell's centre is the mean energy of the middle 80% of its filled states, over all its element's atoms, and its marks are the means around their 10% and 90% points. Its count includes its share of the bonds, so a formally empty shell has one too.", "Energies are from the Fermi level, and states are counted down to −17 eV. A shell may have gaps between its marks, so its centre is a mean and needn't be a level. Weight in a distant band can pull a mark far out, and the centre too.", "Densities of states are of both spins, and are converged to about 5%, except beside narrow peaks and in dips. Those at the Fermi level are averaged over about 0.1 eV, so beside a steep edge they take in its tail.", "The rest of the states lies in shells that aren't named, such as most elements' outer s, or in no orbital, as between the atoms."], "caution": "The crystal's structure or ground state is in some doubt; see the notes after the results.", "structure": {"cell": {"a": 3.762, "c": 6.39}, "sites": [["Ge", "2d", "1/3", "2/3", 0.1558], ["P", "2c", 0, 0, 0.3291]], "relaxed_in": "r²SCAN+rVV10", "starting_structure": "a calculated one from the Alexandria database"}, "values": {"filled_shells": {"Ge 4s": {"electrons_per_atom": 1.5, "centre_eV": -8.57, "lower_mark_eV": -13.2, "upper_mark_eV": -2.0}, "Ge 4p": {"electrons_per_atom": 2.4, "centre_eV": -4.94, "lower_mark_eV": null, "upper_mark_eV": -1.7}, "P 3p": {"electrons_per_atom": 3.5, "centre_eV": -5.05, "lower_mark_eV": -10.1, "upper_mark_eV": -1.9}}, "states_at_the_fermi_level_per_eV_per_atom": 0.18, "mean_states_per_eV_per_atom_in_ranges_from_the_fermi_level": {"−1.5 to 0 eV": 0.18, "−0.3 to 0 eV": 0.15, "0 to 0.3 eV": 0.2, "0 to 1.5 eV": 0.41}, "shares_at_the_fermi_level_percent": {"P 3p": 38, "Ge 4p": 22, "Ge 4s": 21, "the rest": 18}, "states_at_the_fermi_level_per_eV_per_atom_of_its_element": {"Ge 4s": 0.075, "Ge 4p": 0.077, "P 3p": 0.14}}, "ground_state": {"method": "r²SCAN+rVV10", "program": "our DFT code", "energy_above_hull_meV_per_atom": 78, "magnetic_order": "none"}, "notes_on_the_results": {"notes": ["Part of Ge 4p lies far down, among the s bands, which pull its lower mark down to −11.7 eV, so that isn't given as a value.", "Within 1.5 eV of the Fermi level the density of states, per eV and atom and averaged over about 0.1 eV, is highest (0.76) at +1.45 eV. Within 1.5 eV of the Fermi level it is lowest (0.15) at −0.15 eV.", "The remaining notes are on the crystal's structure and ground state.", "The crystal lies 78 meV per atom above another structure of this formula, a measured one (COD 1562070) in space group C2/m."]}, "run_times": {"this_property": ["Our DFT code, r²SCAN+rVV10 single point with density of states (4 atoms, 726 k-points, 4,400-point k-mesh for the density of states): 11 s on 16 vCPUs (Intel Xeon)."]}}